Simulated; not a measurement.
{"series": "Core levels after a step on GaAs(110), with one OH on each top Ga and one H on each top As: MMe₃ binds at O–H and loses Me as CH₄", "what_changes": "the central atom M", "about": "These values are gathered from the members' own records, and the series may have further members that aren't given here. A pair of members is compared in the methods that have both. The methods disagree on it if two put it in opposite orders, each by more than any stated margin, and it's otherwise too close to tell if one is within that margin. Signs are counted likewise. A percentage is null where the mean size is within the margin. Agreement between methods doesn't show that they're right.", "quantities": [{"quantity": "C 1s binding energy from the clean face's vacuum level, in eV", "methods_and_checks": ["Plane-wave PAW DFT in VASP 6.6.1, as the difference of total energies with and without a core hole, corrected on a surface for the hole's periodic images. Each functional takes the same structure, which r²SCAN+rVV10 in our DFT code relaxed, mostly from a learned potential's proposal. Each element's binding energies are tied to one measured line, so the functionals' agreement on their size shows little, and it's their changes between members that test them. The runs have a frozen core, and on our test molecules r²SCAN's 2p shifts of Al, Si, P and S were on average 6 to 7% larger than all-electron PySCF's, by up to 0.6 eV, and some metals' were off by as large a share or more. A small shift whose initial- and final-state parts nearly cancel can be off by a larger one. A member with unlike atoms of an element gives the sort that its note names. Unless the quantity names an element, that atom can be of another element from one member to the next, as the one that binds comes first. Outside metals each face has its own zero, its vacuum level, so a change of binding energy between faces includes that of their potentials, and spectra wouldn't show it as it stands. Members can differ in their site and coverage, and their own records have the known errors."], "members": [{"member": "Al (monomer)", "note": "1s of C in C2H6Al, bonded to 3 H and Al; its sort is unchecked against measurements", "r²SCAN": 287.51, "HSE06": 287.55, "PBEsol": 287.59}, {"member": "In", "note": "1s of C in C2H6In, bonded to 3 H and In; its sort is unchecked against measurements", "r²SCAN": 288.22, "HSE06": 288.27, "PBEsol": 288.31}], "agreement": {"margin": 0.1, "all methods": {"on_each_member's_sign": {"agree": 2, "disagree": 0}, "on_each_pair's_order": {"agree": 1, "disagree": 0}}, "HSE06 against r²SCAN": {"on_each_member's_sign": {"agree": 2, "disagree": 0}, "on_each_pair's_order": {"agree": 1, "disagree": 0}, "mean_difference": 0.045, "mean_absolute_difference_as_percent_of_the_mean_size": 0.0, "mean_absolute_difference_in_changes_between_members_as_percent_of_their_mean_size": 1.4}, "PBEsol against r²SCAN": {"on_each_member's_sign": {"agree": 2, "disagree": 0}, "on_each_pair's_order": {"agree": 1, "disagree": 0}, "mean_difference": 0.085, "mean_absolute_difference_as_percent_of_the_mean_size": 0.0, "mean_absolute_difference_in_changes_between_members_as_percent_of_their_mean_size": 1.4}}}]}